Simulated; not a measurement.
{"formula": "UO3", "space_group": "P2_1/m", "property": "relaxed structure and ground state", "method": {"name": "PBE0", "program": "dft", "in_general": "The crystal is relaxed with density functional theory in a plane-wave PAW code, using PBE0, a hybrid functional with a quarter of exact exchange, with spin. DFT starts from a learned potential's guess (PET-MAD or PET-OMat) where that lies near the starting structure, and from the starting structure too where the guess goes far. A few collinear magnetic orders are tried wherever a moment survives, and the relaxation keeps the starting symmetry unless such an order lowers it. All this is at 0 K, for perfectly ordered crystals, without zero-point energy, spin–orbit coupling, a Hubbard U or long-range dispersion forces. Here r²SCAN relaxes each crystal first and searches its magnetic orders. PBE0 then relaxes it again on a coarser k-mesh, and its energy is corrected to the usual mesh by the change that r²SCAN shows between the two. In HSE06, where we tested it, that leaves an error of about 2 meV per atom in an insulator, and up to 20 in a metal. Where both functionals give a crystal no moments and a gap of over 0.15 eV, and r²SCAN shows that the coarser mesh displaces its structure, that is corrected in the same way.", "caveats": ["Here k is in the reciprocal axes of the conventional cell. PBE0 is meant for wide gaps. In our tests, those that it put under 5 eV were 0.5 eV too wide on average, though ZnO's and AgCl's were a little too narrow.", "Elemental U has several states of the f electrons in PBE0, and we haven't checked that the lowest is found. So a formation energy is less sure than usual."]}, "notes": ["Uranium has no stable isotope, so this crystal is radioactive.", "Elemental U has several states of the f electrons in PBE0, and we haven't checked that the lowest is found. So a formation energy is less sure than usual."], "values": {"volume_Å3_per_atom": 15.46, "density_g_per_cm3": 7.68, "formation_energy_eV_per_atom": -3.25, "band_gap_eV": 4.14, "least_direct_gap_eV": 4.14, "magnetic_order": "none"}, "structure": {"cell": {"a": 4.106, "b": 14.125, "c": 10.661, "beta": 90.58}, "sites": [["U", "2a", 0, 0, 0], ["U", "2e", 0.0353, 0.25, 0.3093], ["U", "2e", 0.2447, 0.25, 0.8104], ["U", "4f", 0.4679, 0.5193, 0.6946], ["O", "2d", 0.5, 0, 0.5], ["O", "2e", 0.0319, 0.25, 0.1458], ["O", "2e", 0.0451, 0.25, 0.4715], ["O", "2e", 0.5511, 0.25, 0.9244], ["O", "2e", 0.9083, 0.25, 0.71], ["O", "4f", 0.0125, 0.1156, 0.9334], ["O", "4f", 0.0294, 0.0461, 0.2716], ["O", "4f", 0.4224, 0.1155, 0.7169], ["O", "4f", 0.4677, 0.6592, 0.6795], ["O", "4f", 0.4803, 0.5282, 0.8915]], "relaxed_in": "PBE0", "starting_structure": "a calculated one from the Materials Project", "before_relaxation": {"space_group": "P2_1", "cell": {"a": 4.075, "b": 14.51, "c": 10.486, "beta": 97.48}, "sites": [["U", "2a", 0.0026, 0, 0.0014], ["U", "2a", 0.1602, 0.2358, 0.343], ["U", "2a", 0.2017, 0.252, 0.8015], ["U", "2a", 0.3447, 0.516, 0.6656], ["U", "2a", 0.3854, 0.9759, 0.6992], ["O", "2a", 0.0043, 0.3843, 0.9243], ["O", "2a", 0.0177, 0.1187, 0.939], ["O", "2a", 0.0927, 0.455, 0.2278], ["O", "2a", 0.0971, 0.2404, 0.1706], ["O", "2a", 0.1527, 0.0534, 0.3279], ["O", "2a", 0.1982, 0.7441, 0.2976], ["O", "2a", 0.2248, 0.2359, 0.516], ["O", "2a", 0.2964, 0.496, 0.472], ["O", "2a", 0.3094, 0.3791, 0.7009], ["O", "2a", 0.3385, 0.6628, 0.6505], ["O", "2a", 0.3519, 0.1046, 0.7177], ["O", "2a", 0.3561, 0.8448, 0.6577], ["O", "2a", 0.4229, 0.5304, 0.8604], ["O", "2a", 0.4525, 0.7546, 0.0733], ["O", "2a", 0.4613, 0.9755, 0.9102]]}}, "notes_on_the_results": {"notes": ["Relaxed UO₃: space group P2_1/m, 40 atoms in the primitive cell, 15.46 Å³ per atom, 7.68 g/cm³", "The crystal began in space group P2_1 with 40 atoms in the primitive cell, and ended within 0.03 Å of this higher symmetry.", "Neighbours: U1 and U2 have 8 O (2 at 1.73 to 1.78, 4 at 2.33 to 2.45 and 2 at 2.91 to 2.97 Å, the nearest two 179 to 180° apart). U3 has 6 O (2 at 1.74, 2 at 2.27 and 2 at 2.50 Å, the nearest two 174° apart) [1 more O at 2.94 Å]. U4 has 6 O at 1.93 to 2.13 Å [UO₆ octahedron, uneven bonds, angles 79 to 105°]. O1 has 2 U at 2.10 Å (180° apart). O2, O3, O4 and O5 have 1 U at 1.73 to 1.74 Å. O6 and O8 have 2 U (1 at 1.78 to 1.93 and 1 at 2.27 to 2.50 Å) (156 to 157° apart). O7 has 4 U (2 at 2.11 to 2.13 and 2 at 2.91 to 2.97 Å, the nearest two 151° apart). O9 has 3 U (1 at 1.98, 1 at 2.41 and 1 at 2.43 Å). O10 has 3 U (1 at 2.10, 1 at 2.33 and 1 at 2.45 Å). The shortest U–U distance is 3.81 Å.", "DFT ends in this structure both from the starting structure and from a learned potential's guess. Those two relaxations were in r²SCAN, from whose result PBE0 went on.", "Formation energy: −3.250 eV per atom, from α-U (space group Cmcm) and O₂ molecules.", "Magnetism: no moments.", "r²SCAN had relaxed the crystal to 15.43 Å³ per atom.", "The first relaxation, in r²SCAN, raised the starting structure's symmetry, so PBE0 began with the higher symmetry.", "Band gap (PBE0): 4.14 eV, direct, at Γ. The conduction bands are as low at the zone-boundary point k = (0, 0, 0.5), to within 0.01 eV. Spin–orbit coupling, which is left out, may narrow this gap, as it does those of UO₃'s forms by 0.4 to 1.0 eV (Wei et al., 2025). A uranyl group also absorbs light from about 2.5 eV (Skrodzki et al., 2018, Sci. Rep. 8, 11629), by an excitation within the group, which a band gap leaves out. On this structure r²SCAN's gap is 1.85 eV, and direct, at the zone-boundary point k = (0, 0, 0.5). Here k is in the reciprocal axes of the conventional cell. PBE0 is meant for wide gaps. In our tests, those that it put under 5 eV were 0.5 eV too wide on average, though ZnO's and AgCl's were a little too narrow."]}, "run_times": {"this_calculation": ["The learned potential PET-OMat, first guess at the structure, which DFT may not use (40 atoms): 12 s on 4 vCPUs (Intel Xeon).", "r²SCAN single point, 3 runs (40 atoms): from 85 s to 2.5 min (both of those: 20 k-points, spin-polarised) on 16 vCPUs, summing to 5.9 min.", "r²SCAN single point (40 atoms, 10 k-points): 95 s on 4 vCPUs (AMD EPYC).", "r²SCAN relaxation, 4 runs (40 atoms): from 2.5 min (72 k-points, 2 steps) to 5.5 min (20 k-points, 10 steps) on 16 vCPUs, summing to 16 min.", "PBE0 relaxation (40 atoms, 10 k-points, 10 steps): 52 min on 16 vCPUs (Intel Xeon).", "r²SCAN single point with band energies, 2 runs (40 atoms, 20 k-points): 71 s (bands at 44 k-points) and 97 s (bands at 5 k-points) on 16 vCPUs (AMD EPYC).", "PBE0 single point with band energies (40 atoms, 20 k-points, bands at 4 k-points): 8.5 min on 32 vCPUs (Intel Xeon).", "Together these used 25 vCPU-hours."]}}